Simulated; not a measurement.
{"formula": "CuSbS2", "space_group": "P-1", "property": "electric field gradients and quadrupole couplings", "method": {"name": "r²SCAN+rVV10", "program": "dft", "known_error": "In our tests on 74 crystals, 83 quadrupole couplings of various elements lay typically 10% from the measured ones, and within 25% four times in five, though small ones can be far off."}, "notes": ["The gradients are for atoms at rest. Vzz is the tensor's principal value of largest size. A coupling is the size of eQVzz/h, for the isotope's tabulated quadrupole moment Q (Stone, IAEA, INDC(NDS)-0833, 2021). A site's number counts its element's sites in the structure's order.", "Spin–orbit coupling is left out, which can move the gradients at and beside Sb. In our tests it moved some heavy elements' by next to nothing, and Bi's in Bi₂Se₃ by over half.", "The remaining notes are on the crystal's structure and ground state.", "r²SCAN+rVV10 puts Cu's and Ag's filled d levels too high, so such a compound's gap is typically 0.6 to 1.1 eV too narrow, and can close."], "caution": "Some of these results are doubtful; see the notes after them.", "values": {"sites": {"Cu": {"Vzz_1e21_V_per_m2": 8.2, "asymmetry": 0.68, "Vzz_axis": "at 73° to its shortest bond (to S)", "isotope": "63Cu", "quadrupole_coupling_size_MHz": 43.6, "highest_NQR_line_MHz": 23.4}, "Sb": {"Vzz_1e21_V_per_m2": -20.7, "asymmetry": 0.41, "isotope": "121Sb", "quadrupole_coupling_size_MHz": 272, "highest_NQR_line_MHz": 79.1}, "S1": {"Vzz_1e21_V_per_m2": 8.64, "asymmetry": 0.67, "isotope": "33S", "quadrupole_coupling_size_MHz": 14.5, "highest_NQR_line_MHz": 7.78}, "S2": {"Vzz_1e21_V_per_m2": -9.8, "asymmetry": 0.84, "isotope": "33S", "quadrupole_coupling_size_MHz": 16.4, "highest_NQR_line_MHz": 9.13}}}, "structure": {"cell": {"a": 5.721, "b": 5.837, "c": 6.622, "alpha": 118.34, "beta": 102.49, "gamma": 98.08}, "sites": [["Cu", "2i", 0.0432, 0.029, 0.3368], ["Sb", "2i", 0.4094, 0.6387, 0.7818], ["S", "2i", 0.1841, 0.3661, 0.29], ["S", "2i", 0.3407, 0.1854, 0.734]], "relaxed_in": "r²SCAN+rVV10", "starting_structure": "a calculated one from the Alexandria database"}, "ground_state": {"method": "r²SCAN+rVV10", "program": "dft", "energy_above_hull_meV_per_atom": 137, "magnetic_order": "none"}, "notes_on_the_results": {"notes": ["By Löwdin's projections, Cu's d orbitals hold 9.79 electrons, and dxy + dx²−y² − (dxz + dyz)/2 − dz² is −0.06, with z along the axis of Vzz. These counts move charge from anions to cations, so they compare only between sites with like neighbours, and to about 0.03 electron. A positive imbalance makes Vzz more positive, but uneven p orbitals, which aren't counted, often outweigh it.", "Where the asymmetry is near 1, Vzz's sign and axis say little.", "The remaining notes are on the crystal's structure and ground state.", "Another structure of this formula, a measured one (COD 9009503) in space group Pnma, lies 135 meV per atom below the crystal."]}, "run_times": {"this_property": ["r²SCAN+rVV10 single point with electric field gradients (8 atoms, 245 k-points): 20 s on 16 vCPUs (Intel Xeon).", "r²SCAN+rVV10 single point (8 atoms, 245 k-points): 18 s on 16 vCPUs (Intel Xeon).", "Together these used 10 vCPU-minutes."]}}